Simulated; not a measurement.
{"formula": "Fe2(CO3)3", "space_group": "R3", "property": "electric field gradients and quadrupole couplings", "method": {"name": "r²SCAN+U (U = 2.5 eV on Fe)", "program": "dft", "known_error": "In our tests on 74 crystals, none a known magnet or with a U, 83 quadrupole couplings lay typically 10% from the measured ones, but small ones can be far off, and in four salts with nearly degenerate d orbitals Fe's Mössbauer splittings were mostly 1.6 to 3 times too large."}, "notes": ["The gradients are for atoms at rest. Vzz is the tensor's principal value of largest size. A coupling is the size of eQVzz/h, for the isotope's tabulated quadrupole moment Q (Stone, IAEA, INDC(NDS)-0833, 2021). A site's number counts its element's sites in the structure's order.", "The gradients are those of the magnetic state, whose order, uneven filling of the orbitals or slight distortion can give a site a gradient or an asymmetry that the structure's symmetry forbids. Where it makes a site's atoms differ, the largest is given. An NQR line leaves out the hyperfine field of that order, which would split it.", "The remaining notes are on the crystal's structure and ground state.", "In our tests on oxides, the gap in r²SCAN with a U missed measured ones by 0.5 eV on average, and was about as often too wide as too narrow.", "r²SCAN+U can choose the wrong magnetic order, or give one to a crystal that really has none."], "caution": "Some of these results are doubtful; see the notes after them.", "values": {"sites": {"Fe1": {"Vzz_1e21_V_per_m2": -4.03, "asymmetry": 0.0}, "Fe2": {"Vzz_1e21_V_per_m2": -4.32, "asymmetry": 0.72}, "C1": {"Vzz_1e21_V_per_m2": 2.62, "asymmetry": 0.48}, "C2": {"Vzz_1e21_V_per_m2": 2.86, "asymmetry": 0.24}, "O1": {"Vzz_1e21_V_per_m2": 12.4, "asymmetry": 0.4, "Vzz_axis": "towards a neighbouring C", "isotope": "17O", "quadrupole_coupling_size_MHz": 7.68, "highest_NQR_line_MHz": 2.24}, "O2": {"Vzz_1e21_V_per_m2": 12.1, "asymmetry": 0.82, "Vzz_axis": "towards a neighbouring C", "isotope": "17O", "quadrupole_coupling_size_MHz": 7.5, "highest_NQR_line_MHz": 2.04}, "O3": {"Vzz_1e21_V_per_m2": 12.4, "asymmetry": 0.89, "Vzz_axis": "towards a neighbouring C", "isotope": "17O", "quadrupole_coupling_size_MHz": 7.68, "highest_NQR_line_MHz": 2.07}, "O4": {"Vzz_1e21_V_per_m2": 9.82, "asymmetry": 0.62, "Vzz_axis": "at 13° to its shortest bond (to C)", "isotope": "17O", "quadrupole_coupling_size_MHz": 6.08, "highest_NQR_line_MHz": 1.71}, "O5": {"Vzz_1e21_V_per_m2": 11.9, "asymmetry": 0.65, "Vzz_axis": "towards a neighbouring C", "isotope": "17O", "quadrupole_coupling_size_MHz": 7.38, "highest_NQR_line_MHz": 2.07}, "O6": {"Vzz_1e21_V_per_m2": 12.4, "asymmetry": 0.99, "isotope": "17O", "quadrupole_coupling_size_MHz": 7.67, "highest_NQR_line_MHz": 2.03}}}, "structure": {"cell": {"a": 12.268, "c": 7.663}, "sites": [["Fe", "3a", 0, 0, 0], ["Fe", "9b", 0.0417, 0.4584, 0.8715], ["C", "9b", 0.005, 0.2003, 0.8493], ["C", "9b", 0.1812, 0.1304, 0.3294], ["O", "9b", 0.053, 0.3733, 0.4257], ["O", "9b", 0.0516, 0.8176, 0.3251], ["O", "9b", 0.0888, 0.5184, 0.6264], ["O", "9b", 0.1476, 0.0639, 0.8316], ["O", "9b", 0.1508, 0.0567, 0.1941], ["O", "9b", 0.2106, 0.0949, 0.4694]], "relaxed_in": "r²SCAN+U (U = 2.5 eV on Fe)", "starting_structure": "a calculated one from the Materials Project"}, "ground_state": {"method": "r²SCAN+U", "program": "dft", "energy_above_hull_meV_per_atom": 55, "magnetic_order": "antiferromagnetic"}, "notes_on_the_results": {"notes": ["By Löwdin's projections, O1's p orbital along the axis of Vzz holds 1.45 electrons, and the two across it 1.75 each on average; O3's p orbital along the axis of Vzz holds 1.45 electrons, and the two across it 1.74 each on average; O6's p orbital along the axis of Vzz holds 1.45 electrons, and the two across it 1.72 each on average. These counts move charge from anions to cations, so they compare only between sites with like neighbours, and to about 0.03 electron. In our tests such counts followed large changes of a gradient, but not always those of about 10%.", "Where the asymmetry is near 1, Vzz's sign and axis say little."]}, "run_times": {"this_property": ["r²SCAN+U single point with electric field gradients (56 atoms, 54 k-points, spin-polarised): 88 s on 16 vCPUs (AMD EPYC).", "r²SCAN+U single point (56 atoms, 54 k-points, spin-polarised): 1.7 min on 16 vCPUs (AMD EPYC).", "Together these used 50 vCPU-minutes."]}}